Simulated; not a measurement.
{"formula": "LiBa2ReN4", "space_group": "P2_1/m", "property": "point defect", "of": {"defect": "Mg on Li's site"}, "method": {"name": "HSE06 supercell at one k-point, with the atoms held where r²SCAN left them after a search in PBEsol, and corrected for its size", "program": "VASP 6.6.1, with our DFT code for the band gap and the permittivities, and pydefect 0.10.1 for the correction"}, "notes": ["Charges from +1 to −1 were calculated, in a supercell of 64 atoms whose images lie 10.1 Å apart. There, at one mean-value k-point, away from Γ, VASP relaxed ten defect structures with PBEsol, and then, with r²SCAN, the best at each charge that the defect held. A relaxation stops, often at its first step in the second functional, once it is predicted to gain under 4 meV more in the first or 8 meV in the second, and that gain is counted. One that runs out of steps may have up to 50 meV left. The size correction (after Kumagai and Oba) uses a static permittivity of 12.5 to 14.1 by axis.", "Only the nearest neighbours are listed, so longer bonds may be left out.", "The remaining notes are on the crystal's structure and ground state.", "The gap in r²SCAN is typically 20 to 30% too narrow, by our tests."], "caution": "Some of these results are doubtful; see the notes after them.", "values": {"host_band_gap_eV": 2.82, "stable_charges": [1, 0], "transition_levels": [{"charges": "+1/0", "above_valence_band_eV": 2.77, "below_conduction_band_eV": 0.05, "kind": "shallow donor"}]}, "structure": {"cell": {"a": 6.54, "b": 6.002, "c": 7.485, "beta": 109.71}, "sites": [["Li", "2e", 0.15, 0.25, 0.3644], ["Ba", "2e", 0.6912, 0.25, 0.4217], ["Ba", "2e", 0.7647, 0.25, 0.946], ["Re", "2e", 0.2073, 0.25, 0.7861], ["N", "2e", 0.3727, 0.25, 0.0337], ["N", "2e", 0.3793, 0.25, 0.6343], ["N", "4f", 0.032, 0.0077, 0.7347]], "relaxed_in": "r²SCAN", "starting_structure": "a calculated one from the Materials Project"}, "ground_state": {"method": "r²SCAN", "program": "our DFT code", "energy_above_hull_meV_per_atom": 0, "magnetic_order": "none"}, "notes_on_the_results": {"notes": ["VASP then ran HSE06 on two of the defect's structures and on the perfect cell, with the atoms held. Those are the states that were stable in r²SCAN or might become so, and the hybrid hasn't tested any other charge. The valence-band top is the perfect cell's highest level, moved by r²SCAN's step from its k-point to the true top, and the gap of 2.8 eV is HSE06's by our DFT code. These values leave out spin–orbit coupling, which hardly changes the ground state's gap.", "As the Fermi level rises through the gap, the defect's charge goes from +1 to 0. (+1/0) is shallow: no deeper state of its electron was found, and a hydrogen-like model with a calculated band mass of 0.69 free-electron masses binds it by roughly 0.052 eV. No negative state was found to be stable in the gap.", "Counting from the valence-band top, the study from r²SCAN's energies, in the same gap, has (+1/0) shallow, about 0.052 eV from the conduction-band bottom by a hydrogen-like model.", "At a charge of +1, it has 4 N at 2.03 to 2.26 Å, where Li had 3 N at 1.94 to 2.07 Å, and lies 0.5 Å off the site.", "In HSE06 some of the charge is in a band at a charge of 0, so that state is left out.", "At a charge of −1 the extra electrons spread widely from each of the search's usual starting structures that settled in PBEsol, whose conduction band lies too low. So four distorted starting structures were relaxed again at a k-point where that band lies 0.49 eV higher. None gave a settled structure with those electrons localised in the gap. A DX centre isn't ruled out.", "These further numbers aren't settled. A state at a charge of 0 isn't counted, since some of the charge is in a band. If it is counted, then by HSE06's own states, at +1 and 0, (+1/0) lies 0.18 eV below the conduction-band bottom. The energy of so spread an electron depends on the cell. At its one k-point, the perfect crystal's lowest empty level lies 0.07 eV above the conduction-band bottom, and the electron gains up to 0.12 eV by exchange with itself.", "A shallow level's depth isn't the hybrid's own, since the model takes its mass and permittivity from the study in r²SCAN. HSE06 often makes so wide a gap too narrow, by a few tenths of an eV or, in the widest, by over 2 eV, so levels may lie further from one edge or both than is given, and one just inside the true gap may be missed."], "on_the_method": {"known_error": "Twenty donors' levels were 0.13 eV from measured ones on average, but the eight deeper than 0.1 eV were 0.3 off and the worst 1.2."}}, "run_times": {"this_property": ["Our DFT code, r²SCAN single point (16 atoms, 36 k-points): 10 s on 4 vCPUs (AMD EPYC).", "Our DFT code, HSE06 single point with band energies (16 atoms, 36 k-points, bands at 2 k-points): 1.7 min on 16 vCPUs (AMD EPYC).", "Our DFT code, r²SCAN single point with band energies (16 atoms, 80 k-points, bands at 4 k-points): 13 s on 4 vCPUs (AMD EPYC).", "Our DFT code, r²SCAN DFPT Γ-point phonons, permittivity and Born charges with their ground state (16 atoms, 60 k-points, further k-points of its own for the field's response): 42 s on 16 vCPUs (AMD EPYC).", "pydefect, finite-size charge corrections, 11 runs: 2 s each on 4 vCPUs (Intel Xeon), summing to 22 s.", "Its runs, timed or not, include those on the perfect crystal, and the semilocal search for the defect's structures."]}}